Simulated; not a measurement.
{"formula": "MgAg2Ga2", "space_group": "R-3m", "property": "Bader charges", "method": {"name": "r²SCAN, with Bader's analysis of the density", "program": "our DFT code", "known_error": "In our tests on over 100 crystals, our DFT code's and VASP's mean charges of an element differed by 0.01 e in the median, and by about 0.3 e at most, in perchlorates, where our DFT code's match a calculation with all the electrons."}, "notes": ["A Bader charge is not an oxidation state: in a salt it's usually smaller, and in an alloy it also counts how the atoms share the space.", "Our own script averages the atoms' charges, and gives any maximum of the density on a bond between two like atoms of a non-metal or metalloid to those atoms.", "Electrons between the atoms, as in an electride, count as an atom's unless the density has a maximum there."], "structure": {"cell": {"a": 4.543, "c": 14.888}, "sites": [["Mg", "3a", 0, 0, 0], ["Ag", "6c", 0, 0, 0.2112], ["Ga", "6c", 0, 0, 0.4099]], "relaxed_in": "r²SCAN", "starting_structure": "a calculated one from the Alexandria database"}, "values": {"mean_charges_e": {"Mg": 1.58, "Ag": -0.42, "Ga": -0.37}, "mean_basin_volumes_Å3": {"Mg": 6.4, "Ag": 20.8, "Ga": 20.4}}, "ground_state": {"method": "r²SCAN", "program": "our DFT code", "energy_above_hull_meV_per_atom": 98, "magnetic_order": "none"}, "run_times": {"this_property": ["Our DFT code, r²SCAN single point with Bader charges (5 atoms, 11×11×11 k-mesh): 31 s on 4 vCPUs (Intel Xeon)."]}}